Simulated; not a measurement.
{"formula": "Zr2Bi", "space_group": "Cmcm", "property": "optical response and colour of a metal", "method": {"name": "r²SCAN", "program": "dft", "known_error": "In our tests on 21 metals, its reflectance near 633 nm missed the measured one by 4 percentage points in the median, but by 19 to 28 in copper, TiN and AuAl₂, and in an earlier test by 38 in VN."}, "notes": ["The spectrum is that of independent particles, without local fields or spin–orbit coupling. The free electrons' damping isn't calculated, but taken as 0.1 eV. The transitions between bands are smeared by 0.1 eV, and their lifetimes, which would smooth peaks and dips, are left out.", "A reflectance is a flat surface's at normal incidence, and the colour is that of its mirror reflection in daylight. They and ε are means over polarisations. The film is free-standing and has that mean ε, and the sunlight is AM1.5G. The sphere is far smaller than the wavelength, and a value for a range is a mean over photon energy.", "These are the figures of the magnetic order that is given, and can change much with that order. The plasma energy and colour can be far off if the moments are false.", "The lowest plasmon is taken as the first energy at which ε₁ rises through zero with an ε₂ under 2, or under 5 if that zero is sharp. The strongest peak of energy loss can lie far higher. Over 8 eV ε₁ often grazes zero, so the plasmon can be many eV wide, and another zero could have counted. Its energy hasn't been tested against measurement."], "caution": "The crystal's structure or ground state is in some doubt; see the notes after the results.", "values": {"unscreened_plasma_energy_of_free_electrons_eV": 3.07, "least_unscreened_plasma_energy_over_polarisations_eV": 2.99, "polarisation_of_plasmon_and_onset": "none, as they are those of the mean ε", "lowest_plasmon_eV": 16.85, "interband_onset_eV": null, "reflectance_percent": {"450 nm": 48, "550 nm": 48, "633 nm": 51, "650 nm": 52}, "permittivity_at_633_nm": {"ε1": 2.9, "ε2": 19}, "interband_ε2": {"0.5 eV": 51, "0.75 eV": 37, "1 eV": 30, "1.25 eV": 27, "1.5 eV": 28, "2 eV": 19, "3 eV": 18, "5 eV": 11}, "colour_CIELAB": {"L*": 75, "a*": 1, "b*": 0, "C*": 1}, "sunlight_absorbed_by_an_opaque_piece_percent": 46, "daylight_through_a_10_nm_film_percent": 25, "width_of_hyperbolic_range_eV": 0.0, "absorption_of_a_small_sphere_in_water_um2_per_um3": {"400 to 700 nm": 12, "700 to 1350 nm": 4.7}, "mean_interband_ε2_from_800_to_2500_nm": 33}, "structure": {"cell": {"a": 3.889, "b": 14.645, "c": 4.918}, "sites": [["Zr", "4c", 0, 0.0712, 0.25], ["Zr", "4c", 0, 0.7417, 0.25], ["Bi", "4c", 0, 0.4023, 0.25]], "relaxed_in": "r²SCAN", "starting_structure": "a calculated one from the Open Quantum Materials Database"}, "ground_state": {"method": "r²SCAN", "program": "dft", "energy_above_hull_meV_per_atom": 53, "magnetic_order": "ferromagnetic", "kind_of_order_is_decided_in_this_method": false}, "notes_on_the_results": {"notes": ["The free electrons' plasma energy is 3.07 eV (3.0 along a, 3.1 along b and 3.1 along c). The mean ε₁ first rises through zero at 0.75 eV, but with an ε₂ of 39 that is too damped to count as a plasmon. The lowest zero that is sharp, or has little loss, is the plasmon at 16.85 eV.", "The mean ε₂ of the transitions between bands is already over 1 at 0.3 eV, the lowest energy that is looked at, so no onset is given. A clear window, in which it stays under 1 just above the plasmon, is looked for only where the plasmon lies under 5 eV.", "At 633 nm, depending on the polarisation, it reflects 49% along a, 53% along b and 51% along c, a contrast of 4 points.", "The absorption of a small sphere of it in water has no strong, clear peak between 0.5 and 5 eV, but rises to 47 μm² per μm³ by 5 eV. The sphere's plasmon needs ε₁ near −3.5 and a small ε₂.", "From 0.51 eV to 0.96 eV, ε₁ is negative for one polarisation and positive for another, and that is the widest of several such stretches. But to count as hyperbolic it has to be larger in size than ε₂ in both, and no such range is 0.05 eV wide. Within that stretch it comes nearest at 0.82 eV, where ε is −6.3 + 31i along a, 6.0 + 41i along b and 6.9 + 33i along c.", "The remaining notes are on the crystal's structure and ground state.", "The crystal lies 53 meV per atom above another structure of this formula, one built by analogy with a form of Zr₂Sb, in space group I4/mmm.", "The magnetic order is undecided, since the lowest states are too close to rank with confidence. DFT often gives a metal weak moments that the real one lacks, so this one's may not be real."]}, "run_times": {"this_property": ["r²SCAN single point with independent-particle optics (6 atoms, 640 k-points, 320-point k-mesh for the optics, 101 bands, k·p interpolation between the k-points, spin-polarised): 2.7 min on 4 vCPUs (Intel Xeon)."]}}